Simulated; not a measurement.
{"formula": "CaZnOSe", "space_group": "P6_3mc", "property": "infrared spectrum", "method": {"name": "r²SCAN, from the harmonic vibrations at Γ and the Born charges", "program": "dft", "known_error": "In our tests of r²SCAN on 200 measured infrared and Raman lines of 41 crystals, half of the frequencies were within 1.6% and nine in ten within 7%, soft ones worst, but no intensity was compared with a measurement."}, "notes": ["By symmetry, the optical modes are 4E2, seen in Raman spectra alone; 3A1 + 3E1, seen in both Raman and infrared spectra; and 4B1, seen in neither.", "Only a few kinds of bond are examined in naming a mode's motion, so it may also stretch others.", "The lines are at their harmonic, transverse frequencies. Stability away from Γ wasn't calculated. Intensities are areas, averaged over directions and for a mole of the formula as it's written. A relative one has the largest as 100, and is null where symmetry forbids the line. Brackets give the direction of the field that is absorbed. Only the main shares of the kinetic energy are given.", "The remaining notes are on the crystal's structure and ground state.", "The gap in r²SCAN is typically 20 to 30% too narrow, by our tests."], "structure": {"cell": {"a": 3.862, "c": 11.58}, "sites": [["Ca", "2b", "1/3", "2/3", 0], ["Zn", "2a", 0, 0, 0.2161], ["O", "2a", 0, 0, 0.0522], ["Se", "2b", "1/3", "2/3", 0.3035]], "relaxed_in": "r²SCAN", "starting_structure": "a calculated one, made by putting other elements into a structure from the Materials Project or the Crystallography Open Database and relaxing it with the learned potential PET-OMat"}, "values": {"infrared_active_lines": 6, "strongest_line_cm-1": 336, "its_intensity_km_per_mol": 818, "total_intensity_km_per_mol": 1857, "highest_polar_longitudinal_frequency_cm-1": 605, "lines": [{"frequency_cm-1": 56, "symmetry": "E2", "relative_intensity": null, "raman_active": true, "kinetic_energy": "Se 47%, Zn 43%"}, {"frequency_cm-1": 95, "symmetry": "E2", "relative_intensity": null, "raman_active": true, "kinetic_energy": "Ca 71%, O 19%"}, {"frequency_cm-1": 105, "symmetry": "B1", "relative_intensity": null, "raman_active": false, "kinetic_energy": "Se 47%, Zn 42%"}, {"frequency_cm-1": 111, "symmetry": "E1 (⊥ c)", "relative_intensity": 2, "raman_active": true, "kinetic_energy": "Ca 57%"}, {"frequency_cm-1": 151, "symmetry": "A1 (∥ c)", "relative_intensity": 23, "raman_active": true, "kinetic_energy": "Ca 52%, Se 46%"}, {"frequency_cm-1": 161, "symmetry": "B1", "relative_intensity": null, "raman_active": false, "kinetic_energy": "Ca 44%, Se 37%"}, {"frequency_cm-1": 186, "symmetry": "E1 (⊥ c)", "relative_intensity": 36, "raman_active": true, "kinetic_energy": "Zn 53%, Se 47%", "motion": "stretches Zn–Se"}, {"frequency_cm-1": 186, "symmetry": "E2", "relative_intensity": null, "raman_active": true, "kinetic_energy": "Zn 53%, Se 47%", "motion": "stretches Zn–Se"}, {"frequency_cm-1": 227, "symmetry": "A1 (∥ c)", "relative_intensity": 3, "raman_active": true, "kinetic_energy": "Zn 52%, Ca 28%", "motion": "shifts ZnO groups"}, {"frequency_cm-1": 246, "symmetry": "B1", "relative_intensity": null, "raman_active": false, "kinetic_energy": "Ca 49%, Zn 35%, Se 15%"}, {"frequency_cm-1": 336, "symmetry": "E1 (⊥ c)", "relative_intensity": 100, "raman_active": true, "kinetic_energy": "O 77%, Ca 22%", "motion": "turns ZnO groups"}, {"frequency_cm-1": 338, "symmetry": "E2", "relative_intensity": null, "raman_active": true, "kinetic_energy": "O 78%, Ca 22%", "motion": "turns ZnO groups"}, {"frequency_cm-1": 526, "symmetry": "A1 (∥ c)", "relative_intensity": 63, "raman_active": true, "kinetic_energy": "O 87%", "motion": "stretches Zn–O"}, {"frequency_cm-1": 606, "symmetry": "B1", "relative_intensity": null, "raman_active": false, "kinetic_energy": "O 86%", "motion": "stretches Zn–O"}]}, "ground_state": {"method": "r²SCAN", "program": "dft", "energy_above_hull_meV_per_atom": 24, "magnetic_order": "none"}, "notes_on_the_results": {"notes": ["The Born charges, as means over directions and each element's atoms, are 2.52 for Ca, 1.95 for Zn, −2.39 for O and −2.08 for Se. A line's dipole needn't follow from the mean Born charges, since their principal values run from −2.35 to −1.55 for Se."]}, "run_times": {"this_property": ["r²SCAN DFPT Γ-point phonons, permittivity and Born charges with their ground state (8 atoms, 147 k-points, further k-points of its own for the field's response): 30 s on 16 vCPUs (AMD EPYC)."]}}